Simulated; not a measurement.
{"formula": "Y3RhPd2", "space_group": "Cmmm", "property": "plasma frequency and Fermi velocity", "method": {"name": "r²SCAN", "program": "The DFT code and BoltzTraP2 26.3.1", "known_error": "In our tests on 28 metals, its plasma frequencies missed the measured ones by 13% in the median and were mostly too high, most of all in the magnets Fe and FeSn, at 1.7 and 2.6 times the measured."}, "notes": ["BoltzTraP2 interpolated the bands from 972 irreducible k-points. The sums over the Fermi surface are at 300 K, without spin–orbit coupling. The plasma frequency is Drude's, unscreened. All electrons are taken to have one mean free path λ, which isn't calculated. Correlations that make electrons heavier are left out."], "structure": {"cell": {"a": 4.906, "b": 14.702, "c": 6.96}, "sites": [["Y", "4k", 0, 0, 0.2461], ["Y", "8n", 0, 0.3314, 0.2442], ["Rh", "4i", 0, 0.1665, 0], ["Pd", "2b", 0.5, 0, 0], ["Pd", "2c", 0.5, 0, 0.5], ["Pd", "4j", 0, 0.1659, 0.5]], "relaxed_in": "r²SCAN", "starting_structure": "a calculated one from the Alexandria database"}, "values": {"plasma_frequency_eV": 5.39, "rms_fermi_velocity_1e5_m_per_s": 6.77, "resistivity_times_mean_free_path_1e-16_ohm_m2": 11.8, "lowest_plasma_frequency_eV": 5.26, "highest_plasma_frequency_eV": 5.56, "resistivity_times_mean_free_path_along_best_axis_1e-16_ohm_m2": 11.3, "resistivity_times_mean_free_path_along_worst_axis_1e-16_ohm_m2": 12.2}, "ground_state": {"method": "r²SCAN", "program": "dft", "energy_above_hull_meV_per_atom": 21, "magnetic_order": "none"}, "notes_on_the_results": {"notes": ["The plasma frequency is 5.56 eV along c, 5.33 along a and 5.26 along b, with a root mean square of 5.39. On their own k-mesh, these sums have 0.51 states per eV and atom at the Fermi level.", "The resistivity times λ is 11.3 × 10⁻¹⁶ Ω m² along c, 11.9 along a and 12.2 along b, with a harmonic mean of 11.8."]}, "run_times": {"this_property": ["r²SCAN single point with band energies, 8 runs (12 atoms, 200 k-points): from 12 s (bands at 70 k-points) to 30 s (bands at 486 k-points) on 16 vCPUs (AMD EPYC), summing to 3.1 min.", "BoltzTraP2, band interpolation and Boltzmann transport, 4 runs (12 atoms): from 6 s (8 bands, 70 irreducible k-points) to 9 s (8 bands, 972 irreducible k-points) on 4 vCPUs (AMD EPYC), summing to 30 s.", "Together these used 51 vCPU-minutes."]}}